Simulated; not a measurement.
{"formula": "Sc2NiIr3Si4", "space_group": "P-4m2", "property": "plasma frequency and Fermi velocity", "method": {"name": "r²SCAN", "program": "The DFT code and BoltzTraP2 26.3.1", "known_error": "In our tests on 28 metals, its plasma frequencies missed the measured ones by 13% in the median and were mostly too high, most of all in the magnets Fe and FeSn, at 1.7 and 2.6 times the measured."}, "notes": ["BoltzTraP2 interpolated the bands from 355 irreducible k-points. The sums over the Fermi surface are at 300 K, without spin–orbit coupling. The plasma frequency is Drude's, unscreened. All electrons are taken to have one mean free path λ, which isn't calculated. Correlations that make electrons heavier are left out."], "values": {"plasma_frequency_eV": 3.86, "rms_fermi_velocity_1e5_m_per_s": 4.85, "resistivity_times_mean_free_path_1e-16_ohm_m2": 16.8, "lowest_plasma_frequency_eV": 2.46, "highest_plasma_frequency_eV": 4.4, "resistivity_times_mean_free_path_along_best_axis_1e-16_ohm_m2": 12.8, "resistivity_times_mean_free_path_along_worst_axis_1e-16_ohm_m2": 43.9}, "structure": {"cell": {"a": 3.875, "c": 10.192}, "sites": [["Sc", "2g", 0, 0.5, 0.2442], ["Ni", "1a", 0, 0, 0], ["Ir", "1b", 0.5, 0.5, 0], ["Ir", "2g", 0, 0.5, 0.638], ["Si", "1c", 0.5, 0.5, 0.5], ["Si", "1d", 0, 0, 0.5], ["Si", "2g", 0, 0.5, 0.867]], "relaxed_in": "r²SCAN", "starting_structure": "a calculated one from the Alexandria database"}, "ground_state": {"method": "r²SCAN", "program": "dft", "energy_above_hull_meV_per_atom": 46, "magnetic_order": "none"}, "notes_on_the_results": {"notes": ["The plasma frequency is 4.40 eV in the ab plane and 2.46 along c, with a root mean square of 3.86. On their own k-mesh, these sums have 0.37 states per eV and atom at the Fermi level.", "The resistivity times λ is 12.8 × 10⁻¹⁶ Ω m² in the ab plane and 43.9 along c, with a harmonic mean of 16.8."]}, "run_times": {"this_property": ["r²SCAN single point with band energies (10 atoms, 294 k-points, bands at 60 k-points): 22 s on 4 vCPUs (AMD EPYC).", "r²SCAN single point with band energies, 4 runs (10 atoms, 294 k-points): from 13 s (bands at 140 k-points) to 27 s (bands at 320 k-points) on 16 vCPUs (AMD EPYC), summing to 77 s.", "BoltzTraP2, band interpolation and Boltzmann transport, 3 runs (10 atoms, 7 bands): from 3 s (60 irreducible k-points) to 4 s (355 irreducible k-points) on 4 vCPUs (AMD EPYC), summing to 10 s.", "Together these used 23 vCPU-minutes."]}}